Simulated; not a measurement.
{"formula": "Rb2PoAt6", "space_group": "I4/m", "property": "orbital make-up of the electronic states", "method": {"name": "r²SCAN+rVV10, with Löwdin's projections of the states", "program": "our DFT code", "known_error": "In our tests on 61 crystals, our DFT code and VASP agreed within 0.05 eV on a centre and 1 point on a share nine times in ten, but another choice of orbitals often changes a share by 10 to 60% of itself, and typically moves a centre by 0.1 eV, or by 0.3 for an early metal's d and 0.7 for a metal's p."}, "notes": ["Our DFT code projects the states on free atoms' orbitals, made orthogonal by Löwdin's method, and our own script averages over energy, so counts and shares are approximate.", "A shell's centre is the mean energy of the middle 80% of its filled states, over all its element's atoms, and its marks are the means around their 10% and 90% points. Its count includes its share of the bonds, so a formally empty shell has one too.", "Energies are from the valence-band top, and states are counted down to −17 eV. A shell may have gaps between its marks, so its centre is a mean and needn't be a level. Weight in a distant band can pull a mark far out, and the centre too.", "The shares of the highest filled and the lowest empty state are means over any states that are degenerate with them. Those within 0.3 eV can differ, since a flatter band nearby can outweigh that state.", "The rest of the states lies in shells that aren't named, such as most elements' outer s, or in no orbital, as between the atoms. Most metals' empty p shells aren't projected on, so their neighbours' counts and shares take in part of that weight.", "These states are calculated without spin–orbit coupling, which would split At 6p, Po 6p and Rb 4p, and could mix or swap the make-up of the band edges.", "The remaining notes are on the crystal's structure and ground state.", "Nearly all the compounds of At and Po from which the hull is built are copies of like elements' compounds, so a missing competing phase is likelier than usual.", "Spin–orbit coupling, left out unless a result names it, is strong in At. In our r²SCAN tests it raised four astatides' formation energies by 0.2 eV per At atom, lowered KAtF₄'s by as much, and narrowed the astatides' gaps by up to 0.9 eV.", "The ground state's two gaps alone don't show whether spin–orbit coupling has inverted the bands.", "Without spin–orbit coupling, the gap in r²SCAN+rVV10 of a compound of Pb, Bi or Po can be far wider than the real one, as it is in PbTe and Bi₂Te₃.", "With spin–orbit coupling a gap in r²SCAN+rVV10 is usually too narrow, unless the bands are inverted, so it needn't be nearer the real one than the gap without."], "values": {"filled_shells": {"Rb 4p": {"electrons_per_atom": 6.0, "centre_eV": -10.54, "lower_mark_eV": -10.6, "upper_mark_eV": -10.5}, "Po 6p": {"electrons_per_atom": 3.3, "centre_eV": -3.84, "lower_mark_eV": -7.1, "upper_mark_eV": -2.4}, "At 6p": {"electrons_per_atom": 5.3, "centre_eV": -1.25, "lower_mark_eV": -3.1, "upper_mark_eV": -0.3}}, "shares_within_0.3_eV_of_the_valence_band_top_percent": {"At 6p": 97, "Po 6p": 1, "the rest": 2}, "shares_within_0.3_eV_of_the_conduction_band_bottom_percent": {"At 6p": 49, "Po 6p": 44, "the rest": 6}, "shares_of_the_highest_filled_state_percent": {"At 6p": 98, "the rest": 2}, "shares_of_the_lowest_empty_state_percent": {"At 6p": 49, "Po 6p": 45, "the rest": 6}}, "structure": {"cell": {"a": 8.139, "c": 12.671}, "sites": [["Rb", "4d", 0, 0.5, 0.25], ["Po", "2a", 0, 0, 0], ["At", "4e", 0, 0, 0.2458], ["At", "8h", 0.2053, 0.3222, 0]], "relaxed_in": "r²SCAN+rVV10", "starting_structure": "a guess, made by putting other elements into another crystal's structure, with its cell estimated from like compounds, by learned potentials and a fit to DFT's volumes"}, "ground_state": {"method": "r²SCAN+rVV10", "program": "our DFT code", "energy_above_hull_meV_per_atom": 0, "magnetic_order": "none"}, "notes_on_the_results": {"notes": ["The highest energy at which Rb 4p holds most of the states is −10.46 eV, and the next band begins 6.25 eV above that."]}, "run_times": {"this_property": ["Our DFT code, r²SCAN+rVV10 single point with density of states (9 atoms, 4×4×4 k-mesh, 9×9×9 k-mesh for the density of states): 49 s on 16 vCPUs (Intel Xeon)."]}}